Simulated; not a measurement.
{"formula": "Y3MgIn2", "space_group": "Cmmm", "property": "Bader charges", "method": {"name": "r²SCAN, with Bader's analysis of the density", "program": "our DFT code", "known_error": "In our tests on over 100 crystals, our DFT code's and VASP's mean charges of an element differed by 0.01 e in the median, and by about 0.3 e at most, in perchlorates, where our DFT code's match a calculation with all the electrons."}, "notes": ["Sites are numbered by element in the order of the structure's list, and are given only where an element's atoms differ by 0.05 e or more.", "A Bader charge is not an oxidation state: in a salt it's usually smaller, and in an alloy it also counts how the atoms share the space.", "Our own script averages the atoms' charges, and gives any maximum of the density on a bond between two like atoms of a non-metal or metalloid to those atoms.", "Electrons between the atoms, as in an electride, count as an atom's unless the density has a maximum there."], "values": {"mean_charges_e": {"Y": 1.32, "Mg": 0.0, "In": -1.98}, "charges_of_unlike_sites_e": {"Y1": 1.26, "Y2": 1.35}, "mean_basin_volumes_Å3": {"Y": 19.8, "Mg": 21.2, "In": 39.8}}, "structure": {"cell": {"a": 5.272, "b": 15.928, "c": 3.81}, "sites": [["Y", "2a", 0, 0, 0], ["Y", "4i", 0, 0.3297, 0], ["Mg", "2c", 0.5, 0, 0.5], ["In", "4j", 0, 0.159, 0.5]], "relaxed_in": "r²SCAN", "starting_structure": "a calculated one from the Alexandria database"}, "ground_state": {"method": "r²SCAN", "program": "our DFT code", "energy_above_hull_meV_per_atom": 26, "magnetic_order": "none"}, "run_times": {"this_property": ["Our DFT code, r²SCAN single point with Bader charges (6 atoms, 560 k-points): 20 s on 4 vCPUs (AMD EPYC)."]}}